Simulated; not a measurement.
{"formula": "BaSm2CoO5", "space_group": "Immm", "property": "electric field gradients and quadrupole couplings", "method": {"name": "r²SCAN+U (U = 2.3 eV on Co)", "program": "our DFT code", "known_error": "In our tests on 74 crystals, none a known magnet or with a U, 83 quadrupole couplings lay typically 10% from the measured ones, but small ones can be far off, and in four salts with nearly degenerate d orbitals Fe's Mössbauer splittings were mostly 1.6 to 3 times too large."}, "notes": ["The gradients are for atoms at rest. Vzz is the tensor's principal value of largest size. A coupling is the size of eQVzz/h, for the isotope's tabulated quadrupole moment Q (Stone, IAEA, INDC(NDS)-0833, 2021). A site's number counts its element's sites in the structure's order.", "The gradients are those of the magnetic state, whose order, uneven filling of the orbitals or slight distortion can give a site a gradient or an asymmetry that the structure's symmetry forbids. Where it makes a site's atoms differ, the largest is given. An NQR line leaves out the hyperfine field of that order, which would split it.", "Any hyperfine field from the 4f moments of Sm is left out.", "The remaining notes are on the crystal's structure and ground state.", "Sm is calculated as trivalent, with its 4f electrons held in the core, so their moment and levels are left out. Its PAW file is pslibrary's, regenerated with an added f projector that was set by agreement with VASP.", "Sm's empty 4f level may really lie below the conduction band, and narrow the gap.", "In our tests on oxides, the gap in r²SCAN with a U missed measured ones by 0.5 eV on average, and was about as often too wide as too narrow.", "r²SCAN+U can choose the wrong magnetic order, or give one to a crystal that really has none."], "caution": "Some of these results are doubtful; see the notes after them.", "structure": {"cell": {"a": 3.79, "b": 5.889, "c": 11.718}, "sites": [["Ba", "2a", 0, 0, 0], ["Sm", "4j", 0.5, 0, 0.2969], ["Co", "2c", 0.5, 0.5, 0], ["O", "2d", 0.5, 0, 0.5], ["O", "8l", 0, 0.2421, 0.3523]], "relaxed_in": "r²SCAN+U (U = 2.3 eV on Co)", "starting_structure": "a measured one from the Crystallography Open Database"}, "values": {"sites": {"Ba": {"Vzz_1e21_V_per_m2": -8.81, "asymmetry": 0.68, "isotope": "137Ba", "quadrupole_coupling_size_MHz": 50.3, "highest_NQR_line_MHz": 27.0}, "Sm": {"Vzz_1e21_V_per_m2": null}, "Co": {"Vzz_1e21_V_per_m2": 12.3, "asymmetry": 0.28, "Vzz_axis": "along b", "isotope": "59Co", "quadrupole_coupling_size_MHz": 125, "highest_NQR_line_MHz": 26.6}, "O1": {"Vzz_1e21_V_per_m2": -4.25, "asymmetry": 0.82, "isotope": "17O", "quadrupole_coupling_size_MHz": 2.63, "highest_NQR_line_MHz": 0.716}, "O2": {"Vzz_1e21_V_per_m2": -1.23, "asymmetry": 0.38, "isotope": "17O", "quadrupole_coupling_size_MHz": 0.761, "highest_NQR_line_MHz": 0.222}}}, "ground_state": {"method": "r²SCAN+U", "program": "our DFT code", "energy_above_hull_meV_per_atom": 0, "magnetic_order_without_4f_moments": "antiferromagnetic"}, "notes_on_the_results": {"notes": ["In 10²¹ V/m², Vzz comes out as −10.7 (asymmetry 0.58) at Sm. That isn't given as a value, since the 4f electrons are frozen as a round shell, which leaves out their own gradient.", "By Löwdin's projections, Co's d orbitals hold 7.26 electrons, and dxy + dx²−y² − (dxz + dyz)/2 − dz² is +0.18, with z along the axis of Vzz. These counts move charge from anions to cations, so they compare only between sites with like neighbours, and to about 0.03 electron. A positive imbalance makes Vzz more positive, but uneven p orbitals, which aren't counted, often outweigh it.", "Where the asymmetry is near 1, Vzz's sign and axis say little.", "The remaining notes are on the crystal's structure and ground state.", "The electrons with a U may settle in several states, and this is the lowest that a search found in this cell."]}, "run_times": {"this_property": ["Our DFT code, r²SCAN+U single point with electric field gradients (18 atoms, 162 k-points, spin-polarised): 18 s on 16 vCPUs (AMD EPYC).", "Our DFT code, r²SCAN+U single point (18 atoms, 162 k-points, spin-polarised): 22 s on 16 vCPUs (AMD EPYC).", "Together these used 11 vCPU-minutes."]}}